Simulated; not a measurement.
{"formula": "CuSc4N3", "space_group": "P6_3/mmc", "property": "a calculation that gave no result", "of": {"calculation": "magnetocrystalline anisotropy", "settings": {"functional": "r2SCAN", "self-consistent": false}}, "method": {"name": "magnetocrystalline anisotropy, for the crystal as relaxed in r²SCAN", "program": "dft"}, "notes": ["The remaining notes are on the crystal's structure and ground state.", "r²SCAN can give a metal moments that are too large, or that the real one lacks, and can choose the wrong order."], "caution": "The crystal's structure or ground state is in some doubt; see the notes after the results.", "structure": {"cell": {"a": 3.194, "c": 23.717}, "sites": [["Cu", "2c", "1/3", "2/3", 0.25], ["Sc", "4e", 0, 0, 0.1608], ["Sc", "4f", "1/3", "2/3", 0.0534], ["N", "2a", 0, 0, 0], ["N", "4f", "1/3", "2/3", 0.6112]], "relaxed_in": "r²SCAN", "starting_structure": "a calculated one from the Open Quantum Materials Database"}, "ground_state": {"method": "r²SCAN", "program": "dft", "energy_above_hull_meV_per_atom": 99, "magnetic_order": "ferromagnetic", "kind_of_order_is_decided_in_this_method": false}, "notes_on_the_results": {"notes": ["The anisotropy is not settled, since the spins' response to spin–orbit coupling could not be solved.", "The remaining notes are on the crystal's structure and ground state.", "The magnetic order is undecided, since the lowest states are too close to rank with confidence."]}, "run_times": {"this_calculation": ["r²SCAN single point with force-theorem magnetic anisotropy, stopped by an error (16 atoms, 288 k-points, spin-polarised): 55 s on 16 vCPUs (Intel Xeon)."]}}